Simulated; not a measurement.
{"formula": "Ga1.5Al0.5Se3", "space_group": "Cc", "property": "random alloy", "of": {"alloy": "(Ga1-xAlx)2Se3", "x": 0.25}, "method": {"name": "r²SCAN on a special quasirandom cell of 100 atoms, at 0 K and without the entropy of mixing; the gap is HSE06's without spin–orbit coupling, self-consistent on one k-point, plus what a dense mesh adds in the end members, and with degenerate band edges averaged", "program": "The DFT code, and icet 4.0 for the arrangement", "known_error": "In our tests on 150 semiconductors to which it gave 1 to 4 eV, HSE06 missed the measured gap by 0.3 eV on average, and was up to about 1 eV too narrow in ionic ones; in 15 alloys, mostly of tetrahedral semiconductors, its bowing was 0.2 eV off on average."}, "notes": ["A point with no name holds a band edge of an end member, and in the alloy may lie on a valley's slope.", "The gap with spin–orbit coupling is HSE06's, less the 0.04 eV that the coupling takes from the end members' gaps in r²SCAN, in proportion.", "The distances are means over each shared site's 4 nearest atoms.", "Al is spread evenly over 2 kinds of site, though real atoms may prefer one.", "The formation energy is relative to fcc Al, α-Ga and trigonal Se.", "Coordinates of k are in the reciprocal axes of the conventional cell."], "structure": {"cell": {"a": 6.722, "b": 11.821, "c": 6.689, "beta": 108.59}, "sites": [[{"Ga": 0.75, "Al": 0.25}, "4a", 0, 0.0849, 0], [{"Ga": 0.75, "Al": 0.25}, "4a", 0.0321, 0.2518, 0.5033], ["Se", "4a", 0.1347, 0.4146, 0.3636], ["Se", "4a", 0.1454, 0.2556, 0.8893], ["Se", "4a", 0.1605, 0.0786, 0.3845]], "relaxed_in": "r²SCAN", "starting_structure": "one between the relaxed Ga2Se3 and Al2Se3, both begun in the structure of Ga2Se3, which is a measured one from the Crystallography Open Database"}, "values": {"band_gap_eV": 2.3, "band_gap_with_spin_orbit_eV": 2.26, "gap_type": "direct", "valence_top_at": "Γ", "conduction_bottom_at": "Γ", "gaps_to_the_conduction_edge_at_other_points_eV": {"near k = (0.36, 1, −0.37)": 2.58, "zone-boundary point k = (0.5, 0.5, −0.5)": 2.7}, "bowing_at_this_x_eV": 0.32, "end_members_gaps_in_this_structure_eV": {"Ga2Se3": 2.11, "Al2Se3": 3.04}, "mixing_energy_meV_per_atom": 1.3, "interaction_parameter_eV_per_shared_site": 0.017, "formation_energy_eV_per_atom": -0.778, "density_g_per_cm3": 4.68, "volume_Å3_per_atom": 25.19, "volume_above_vegards_law_percent": -0.2, "mean_nearest_neighbour_distances_Å": {"Ga–Se": 2.43, "Al–Se": 2.41}}, "ground_state": {"method": "r²SCAN", "program": "dft", "energy_above_hull_meV_per_atom": 1}, "notes_on_the_results": {"notes": ["The bowing is of the gap at Γ, which is 2.11 eV in Ga2Se3 and 3.11 in Al2Se3.", "The structure is the supercell's average, in Ga2Se3's symmetry, and the atoms lie up to 0.03 Å from its sites. A learned potential took the relaxation's first steps, and DFT finished it."]}, "run_times": {"this_property": ["r²SCAN single point, 2 runs (10 atoms): 22 s (36 k-points, spin-polarised) and 80 s (180 k-points) on 4 vCPUs.", "r²SCAN relaxation (10 atoms, 36 k-points, 5 steps): 20 s on 4 vCPUs (Intel Xeon 6975P-C).", "r²SCAN single point with band energies, 2 runs (10 atoms, 36 k-points): 6 s (bands at 5 k-points) and 14 s (bands at 68 k-points) on 4 vCPUs (AMD EPYC).", "The learned potential PET-MAD, first guess at the structure, which DFT may not use (10 atoms): 12 s on 4 vCPUs (AMD EPYC).", "r²SCAN single point, 4 runs (10 atoms): from 18 s (36 k-points, spin-polarised) to 24 s (80 k-points) on 4 vCPUs (AMD EPYC), summing to 84 s.", "r²SCAN relaxation (10 atoms, 36 k-points, 5 steps): 17 s on 4 vCPUs (AMD EPYC).", "r²SCAN relaxation (100 atoms, 2×2×2 k-mesh, 5 steps): 3.0 min on 16 vCPUs (AMD EPYC).", "r²SCAN single point with band energies, 4 runs (10 atoms): from 9 s (10 k-points, bands at 4 k-points) to 21 s (36 k-points, bands at 68 k-points) on 4 vCPUs (AMD EPYC), summing to 54 s.", "r²SCAN single point with band energies (100 atoms, 1 k-point, bands at 6 k-points): 63 s on 16 vCPUs (AMD EPYC).", "The learned potential PET-MAD, relaxations of the shaken end members, with the choice of their supercell (100 atoms): 51 s on 4 vCPUs (AMD EPYC).", "HSE06 single point with band energies, 4 runs (10 atoms, bands at 4 k-points): from 20 s to 28 s (both of those: 10 k-points) on 16 vCPUs (AMD EPYC), summing to 1.7 min.", "icet and the learned potential PET-MAD, search for a special quasirandom structure, and its relaxation to start DFT from (100 atoms): 32 s on 4 vCPUs (AMD EPYC).", "r²SCAN+SOC single point with band energies, 2 runs (10 atoms, 10 k-points, bands at 4 k-points): 23 to 31 s each on 4 vCPUs (AMD EPYC).", "HSE06 single point with unfolded bands (100 atoms, 1 k-point, bands at 4 k-points): 54 min on 32 vCPUs (AMD EPYC).", "Together these used 31 vCPU-hours.", "Its runs, timed or not, include those on its pure end members."]}}